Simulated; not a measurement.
{"series": "Ions by the loss of Me from MMeBr3, in the gas", "what_changes": "the central atom, M", "about": "These values are gathered from the members' own records, and the series may have further members that aren't given here. A pair of members is compared in the methods that have both. The methods disagree on it if two put it in opposite orders, each by more than any stated margin, and it's otherwise too close to tell if one is within that margin. Signs are counted likewise. A percentage is null where the mean size is within the margin. Agreement between methods doesn't show that they're right.", "quantities": [{"quantity": "the threshold at 0 K of dissociative attachment, with the electron on what is lost, in eV", "methods_and_checks": ["A threshold is the least energy that an electron has to bring for the parts at rest, with no barrier or resonance calculated, and a negative one means that the step gives out energy. Single points in PySCF, in a triple-zeta basis with diffuse functions (quadruple zeta for CCSD(T)), on ωB97X-D3(BJ) structures, with a shared spin–orbit shift and, unless the value is vertical, zero-point energy. A member may never have been made. Each ion has the lowest form that any start reached. Other isomers weren't searched for, and may lie lower. Thresholds of attachment aren't checked against measurements."], "members": [{"member": "e⁻ + SiMeBr3 → SiBr3 + CH3⁻", "ωB97M-V": 3.85, "PBE0-D3(BJ)": 3.77, "r²SCAN-D4": 3.63, "B2GP-PLYP-D3(BJ)": 3.8, "CCSD(T)": 3.8}, {"member": "e⁻ + GeMeBr3 → GeBr3 + CH3⁻", "ωB97M-V": 3.12, "PBE0-D3(BJ)": 3.14, "r²SCAN-D4": 3.0, "B2GP-PLYP-D3(BJ)": 3.2, "CCSD(T)": 3.2}, {"member": "e⁻ + SnMeBr3 → SnBr3 + CH3⁻", "ωB97M-V": 2.74, "PBE0-D3(BJ)": 2.74, "r²SCAN-D4": 2.6, "B2GP-PLYP-D3(BJ)": 2.76, "CCSD(T)": 2.77}], "agreement": {"margin": 0.05, "all methods": {"on_each_member's_sign": {"agree": 3, "disagree": 0}, "on_each_pair's_order": {"agree": 3, "disagree": 0}}, "PBE0-D3(BJ) against ωB97M-V": {"on_each_member's_sign": {"agree": 3, "disagree": 0}, "on_each_pair's_order": {"agree": 3, "disagree": 0}, "mean_difference": -0.02, "mean_absolute_difference_as_percent_of_the_mean_size": 1.0, "mean_absolute_difference_in_changes_between_members_as_percent_of_their_mean_size": 9.0}, "r²SCAN-D4 against ωB97M-V": {"on_each_member's_sign": {"agree": 3, "disagree": 0}, "on_each_pair's_order": {"agree": 3, "disagree": 0}, "mean_difference": -0.16, "mean_absolute_difference_as_percent_of_the_mean_size": 4.9, "mean_absolute_difference_in_changes_between_members_as_percent_of_their_mean_size": 9.0}, "B2GP-PLYP-D3(BJ) against ωB97M-V": {"on_each_member's_sign": {"agree": 3, "disagree": 0}, "on_each_pair's_order": {"agree": 3, "disagree": 0}, "mean_difference": 0.0167, "mean_absolute_difference_as_percent_of_the_mean_size": 1.5, "mean_absolute_difference_in_changes_between_members_as_percent_of_their_mean_size": 11.7}, "CCSD(T) against ωB97M-V": {"on_each_member's_sign": {"agree": 3, "disagree": 0}, "on_each_pair's_order": {"agree": 3, "disagree": 0}, "mean_difference": 0.02, "mean_absolute_difference_as_percent_of_the_mean_size": 1.6, "mean_absolute_difference_in_changes_between_members_as_percent_of_their_mean_size": 11.7}}}, {"quantity": "the threshold at 0 K of dissociative ionisation, in eV", "methods_and_checks": ["A threshold is the least energy that an electron has to bring for the parts at rest, with no barrier or resonance calculated, and a negative one means that the step gives out energy. Single points in PySCF, in a triple-zeta basis with diffuse functions (quadruple zeta for CCSD(T)), on ωB97X-D3(BJ) structures, with a shared spin–orbit shift and, unless the value is vertical, zero-point energy. A member may never have been made. Each ion has the lowest form that any start reached. Other isomers weren't searched for, and may lie lower. The check that follows covers only the members that are marked as within it. On 16 measured thresholds of dissociative ionisation (of halomethanes, three hydrides and three carbonyls), ωB97M-V is off by a mean of 0.25 eV (2.1%), which passes the limit of 3% that was set beforehand, as do its trends."], "members": [{"member": "e⁻ + SiMeBr3 → SiBr3⁺ + CH3 + 2 e⁻", "ωB97M-V": 11.44, "PBE0-D3(BJ)": 11.37, "r²SCAN-D4": 11.2, "B2GP-PLYP-D3(BJ)": 11.32, "CCSD(T)": 11.43}, {"member": "e⁻ + GeMeBr3 → GeBr3⁺ + CH3 + 2 e⁻", "ωB97M-V": 11.3, "PBE0-D3(BJ)": 11.21, "r²SCAN-D4": 11.07, "B2GP-PLYP-D3(BJ)": 11.21, "CCSD(T)": 11.31}, {"member": "e⁻ + SnMeBr3 → SnBr3⁺ + CH3 + 2 e⁻", "ωB97M-V": 11.05, "PBE0-D3(BJ)": 10.93, "r²SCAN-D4": 10.8, "B2GP-PLYP-D3(BJ)": 10.94, "CCSD(T)": 11.04}], "agreement": {"margin": 0.05, "all methods": {"on_each_member's_sign": {"agree": 3, "disagree": 0}, "on_each_pair's_order": {"agree": 3, "disagree": 0}}, "PBE0-D3(BJ) against ωB97M-V": {"on_each_member's_sign": {"agree": 3, "disagree": 0}, "on_each_pair's_order": {"agree": 3, "disagree": 0}, "mean_difference": -0.0933, "mean_absolute_difference_as_percent_of_the_mean_size": 0.8, "mean_absolute_difference_in_changes_between_members_as_percent_of_their_mean_size": 12.8}, "r²SCAN-D4 against ωB97M-V": {"on_each_member's_sign": {"agree": 3, "disagree": 0}, "on_each_pair's_order": {"agree": 3, "disagree": 0}, "mean_difference": -0.24, "mean_absolute_difference_as_percent_of_the_mean_size": 2.1, "mean_absolute_difference_in_changes_between_members_as_percent_of_their_mean_size": 5.1}, "B2GP-PLYP-D3(BJ) against ωB97M-V": {"on_each_member's_sign": {"agree": 3, "disagree": 0}, "on_each_pair's_order": {"agree": 3, "disagree": 0}, "mean_difference": -0.107, "mean_absolute_difference_as_percent_of_the_mean_size": 0.9, "mean_absolute_difference_in_changes_between_members_as_percent_of_their_mean_size": 7.7}, "CCSD(T) against ωB97M-V": {"on_each_member's_sign": {"agree": 3, "disagree": 0}, "on_each_pair's_order": {"agree": 3, "disagree": 0}, "mean_difference": -0.00333, "mean_absolute_difference_as_percent_of_the_mean_size": 0.1, "mean_absolute_difference_in_changes_between_members_as_percent_of_their_mean_size": 5.1}}}, {"quantity": "the threshold at 0 K of dissociative attachment, with the electron on what remains, in eV", "methods_and_checks": ["A threshold is the least energy that an electron has to bring for the parts at rest, with no barrier or resonance calculated, and a negative one means that the step gives out energy. Single points in PySCF, in a triple-zeta basis with diffuse functions (quadruple zeta for CCSD(T)), on ωB97X-D3(BJ) structures, with a shared spin–orbit shift and, unless the value is vertical, zero-point energy. A member may never have been made. Each ion has the lowest form that any start reached. Other isomers weren't searched for, and may lie lower. Thresholds of attachment aren't checked against measurements."], "members": [{"member": "e⁻ + SiMeBr3 → SiBr3⁻ + CH3", "ωB97M-V": 0.7, "PBE0-D3(BJ)": 0.7, "r²SCAN-D4": 0.6, "B2GP-PLYP-D3(BJ)": 0.71, "CCSD(T)": 0.73}, {"member": "e⁻ + GeMeBr3 → GeBr3⁻ + CH3", "ωB97M-V": -0.69, "PBE0-D3(BJ)": -0.66, "r²SCAN-D4": -0.84, "B2GP-PLYP-D3(BJ)": -0.64, "CCSD(T)": -0.61}, {"member": "e⁻ + SnMeBr3 → SnBr3⁻ + CH3", "ωB97M-V": -1.22, "PBE0-D3(BJ)": -1.25, "r²SCAN-D4": -1.43, "B2GP-PLYP-D3(BJ)": -1.33, "CCSD(T)": -1.24}], "agreement": {"margin": 0.05, "all methods": {"on_each_member's_sign": {"agree": 3, "disagree": 0}, "on_each_pair's_order": {"agree": 3, "disagree": 0}}, "PBE0-D3(BJ) against ωB97M-V": {"on_each_member's_sign": {"agree": 3, "disagree": 0}, "on_each_pair's_order": {"agree": 3, "disagree": 0}, "mean_difference": 0.0, "mean_absolute_difference_as_percent_of_the_mean_size": 2.3, "mean_absolute_difference_in_changes_between_members_as_percent_of_their_mean_size": 3.1}, "r²SCAN-D4 against ωB97M-V": {"on_each_member's_sign": {"agree": 3, "disagree": 0}, "on_each_pair's_order": {"agree": 3, "disagree": 0}, "mean_difference": -0.153, "mean_absolute_difference_as_percent_of_the_mean_size": 17.6, "mean_absolute_difference_in_changes_between_members_as_percent_of_their_mean_size": 5.7}, "B2GP-PLYP-D3(BJ) against ωB97M-V": {"on_each_member's_sign": {"agree": 3, "disagree": 0}, "on_each_pair's_order": {"agree": 3, "disagree": 0}, "mean_difference": -0.0167, "mean_absolute_difference_as_percent_of_the_mean_size": 6.5, "mean_absolute_difference_in_changes_between_members_as_percent_of_their_mean_size": 8.3}, "CCSD(T) against ωB97M-V": {"on_each_member's_sign": {"agree": 3, "disagree": 0}, "on_each_pair's_order": {"agree": 3, "disagree": 0}, "mean_difference": 0.03, "mean_absolute_difference_as_percent_of_the_mean_size": 5.0, "mean_absolute_difference_in_changes_between_members_as_percent_of_their_mean_size": 5.2}}}]}